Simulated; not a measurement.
{"formula": "Pb3SnTe4", "space_group": "Pm-3m", "property": "a calculation that gave no result", "of": {"calculation": "a search for hops corrected by DFT", "settings": {"ion": "Te", "by": "interstitial", "charge": 0, "directions": 1}}, "method": {"name": "a search for hops corrected by DFT, for the crystal as relaxed in r²SCAN+rVV10", "program": "UPET 0.3.1, and the DFT code"}, "notes": ["The remaining notes are on the crystal's structure and ground state.", "Without spin–orbit coupling, the gap in r²SCAN+rVV10 of a compound of Pb, Bi or Po can be far wider than the real one, as it is in PbTe and Bi₂Te₃.", "With spin–orbit coupling a gap in r²SCAN+rVV10 is usually too narrow, so it needn't be nearer the real one than the gap without."], "structure": {"cell": {"a": 6.454}, "sites": [["Pb", "3c", 0, 0.5, 0.5], ["Sn", "1a", 0, 0, 0], ["Te", "1b", 0.5, 0.5, 0.5], ["Te", "3d", 0.5, 0, 0]], "relaxed_in": "r²SCAN+rVV10", "starting_structure": "an ordered model of a disordered alloy, made by putting other elements into a structure from the Materials Project or the Crystallography Open Database and relaxing it with the learned potential PET-OMat"}, "ground_state": {"method": "r²SCAN+rVV10", "program": "dft", "energy_above_hull_meV_per_atom": 5, "magnetic_order": "none"}, "notes_on_the_results": {"notes": ["No barrier is given for interstitial Te in a neutral cell, since what the learned potential takes for a saddle is, in DFT, lower than the place that it leads from, so the true saddle wasn't found. The search ran in the learned potential PET-MAD, in a supercell of 64 atoms that repeats every 12.9 Å, with the crystal's lattice held. The supercell is neutral, but its interstitial may pass charge to the crystal's bands, and a real one may be charged. In PET-MAD the perfect supercell is slightly unstable: relaxed from small random shifts, its atoms end up to 0.11 Å from their sites, and its energy falls by 0.7 meV per atom, or 0.04 eV in all. The hops are those of the distorted supercell, with one of each kind standing for the rest. As the potential relaxes it in this supercell, without DFT, the interstitial can rest in several forms. Form A is a pair of Te atoms 2.67 Å apart that share one Te2 site. Form B, which is 0.08 eV higher, is at (0.05, 0.23, 0.23), with 1 Sn at 2.80 Å and 1 Pb at 2.98 Å. Form C, which is 0.12 eV higher, is at (0.19, 0.19, 0.19), with 1 Sn at 2.72 Å and 3 Pb at 3.14 Å. Form D, which is 0.60 eV higher, is at (0.31, 0.31, 0.43), with 3 Pb at 2.93 to 3.19 Å, 2 Sn at 4.03 to 4.68 Å, 2 Te at 2.71 to 3.05 Å and 2 more Te at 3.76 Å. In r²SCAN+rVV10, form C is the lowest, and form B is 0.13 eV higher and form A is 0.17 eV higher. Energies are counted from the interstitial's lowest form, and the potential's values, in the same supercell, are in brackets. Those, and the lengths of the hops, come from structures that the potential relaxed and DFT didn't. The interstitial's hop calculated in r²SCAN+rVV10 is one from form C to form A, in which 2 atoms move together, by 1.31 and 1.29 Å, with its saddle at 0.11 eV (0.17). The potential's own energies, on structures that it relaxed and DFT didn't, give 0.17 eV in this supercell. Taken as they stand, DFT's give a path in the (111) plane at 0.17 eV. That figure fails a check, so it may be far off, and doesn't count as a value. The potential's own figures are also in doubt, since the interstitial's forms shift against each other by 0.27 eV between supercells of 64 and 256 atoms. Within one search, any second potential only recalculates the energies, with no atom moved, and its figures aren't given here."]}, "run_times": {"this_calculation": ["The learned potential PET-MAD, relaxations and nudged elastic bands for an interstitial's hops (65 atoms, at least 3 paths, minima and saddles relaxed again with 257 atoms): 4.6 min on 16 vCPUs (Intel Xeon).", "The learned potential PET-MAD, finite-difference Hessian to precondition DFT's steps, 4 runs (65 atoms): 40 to 51 s each on 4 vCPUs, summing to 3.0 min.", "r²SCAN+rVV10 single point, 9 runs (65 atoms, 4 k-points, spin-polarised): 40 to 71 s each on 16 vCPUs, summing to 8.0 min.", "Together these used 3.6 vCPU-hours."]}}